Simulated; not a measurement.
{"material": "amorphous SiO₂/largely crystalline HfO₂ with an oxide layer of 50% Li and 50% Sc", "family": "dipole layers between amorphous silica and largely crystalline hafnia", "design": {"dopant": "Sc", "codopant": "Li", "share": 50}, "added_cations_1e14_per_cm2": {"Li": 3.63, "Sc": 3.63}, "method": "Learned potentials made this structure. NEP89 quenched the two films, and PET-MAD relaxed them, and then, with every mass set to 25 u, melted the middle of the stack at 5000 K, held it at 3200 K for 4.5 ps, cooled it to 1400 K in 9 ps and then to 100 K, and relaxed it. r²SCAN at 500 eV (PAW, Γ point, dipole correction) then relaxed it for up to 12 steps, towards 0.12 eV/Å. Atoms tagged 0 stayed where the potentials put them, and those tagged 2 moved as one body. The undoped stacks' and crystalline oxides' values were calculated beforehand in the DFT code, with the same PAW files. A threshold shift is the vacuum step of a blank, which is the same stack with a layer of HfO₂, less this stack's.", "check_against_measurements": "This method missed its check: for six elements, differences between mean shifts were 0.32 V off, where 0.25 was allowed and predicting no change gives 0.44. That supports a large change's direction, and not its size. The other quantities are unchecked. No measured shift was compared for Li. Measured with Sc alone, in other stacks: −0.05 V for a whole film of its oxide, with fixed charge taken out (Adachi et al., ECS Transactions 11(4), 157, 2007).", "limits": "There is no silicon channel, gate metal or fixed charge, and the layer was put at the interface by hand. The potentials have no explicit long-range electrostatics. PET-MAD's energies favour large dipoles more than r²SCAN's do, so it probably exaggerates differences between layers. The slab's free faces can set its gap. The melt's height is fixed by an assumed volume for each oxide, which the added thickness mostly repeats.", "note": "This is one small glass. Its step scatters from glass to glass by 0.6 to 1.2 V, depending on the layer, so only the mean of many is a prediction. A state's shares are as the DFT code divides it among the atoms, and another division would give other shares.", "zero_of_the_shifts": "The blank only adds HfO₂ to HfO₂, which should shift nothing, yet its vacuum step lies 0.26 ± 0.05 V from that of the stack with no layer, for an unknown cause. So the zero of these shifts is unsure by about that much, and those from the blank were mostly more negative than the measured ones.", "threshold_shift_of_all_cells_V": {"mean": -0.654, "standard_error": 0.082, "cells": 128, "mean_from_the_stack_with_no_layer": -0.389}, "r2SCAN": {"vacuum_step_hafnia_less_silica_eV": -1.746, "slab_gap_eV": 3.612, "highest_filled_state_shares": {"Si": 0.04, "O": 0.93, "Hf": 0.0, "Sc": 0.0, "Li": 0.03}, "lowest_empty_state_shares": {"Si": 0.01, "O": 0.42, "Hf": 0.56, "Sc": 0.01, "Li": 0.0}, "threshold_shift_V": 0.373, "largest_force_left_eV_per_angstrom": 0.066, "dopants": {"Li": {"effective_coordination_number": 3.37, "oxygen_bond_angstrom": 1.975, "share_of_its_oxygens_on_Si": 0.77, "share_of_its_oxygens_on_Hf": 0.54}, "Sc": {"effective_coordination_number": 4.92, "oxygen_bond_angstrom": 2.078, "share_of_its_oxygens_on_Si": 0.58, "share_of_its_oxygens_on_Hf": 0.63}}, "Si_O_Si_bridges": 38, "oxygens_on_one_Si": 20, "O_O_bonds": 0}, "structure_from_the_learned_potentials": {"cell_angstrom": [10.5, 10.5, 28.0], "elements": "Si Si Si O Si O Si O O O O Si Si Si Si O O Si O Si Si O O Si O Si O O Si O O Si O Si O Si Si O Si Si Si O O O O O O O O Si O O O O Si O O O O O O O O O O O O O O O O O O Hf Hf O O O O O O O O O Hf O O O O O O O O Hf O O O Hf O Hf O O Hf O Hf Hf Hf O O O Hf O O Hf Hf O O Hf O O Hf Hf O O O Hf Hf O O Hf Hf O Hf O O O O Hf Hf O O Hf O O Sc O O O O Li Li Li O O Sc Sc Li O O Sc", "tags": "1011110001110111010111011010011010000100011100000101010010010000010101112111121121112221222121112212112211222222221122221121211112112121121212211111111111111111", "positions_angstrom": [[3.247, 5.202, 11.115], [4.583, 10.281, 6.14], [5.657, 6.855, 11.331], [8.084, 10.047, 13.051], [7.411, 7.271, 15.446], [8.195, 3.804, 10.142], [7.96, 3.932, 8.526], [3.571, 0.845, 5.383], [2.392, 4.998, 7.645], [5.856, 3.294, 16.785], [5.478, 8.434, 11.624], [4.519, 3.147, 15.78], [2.43, 1.911, 5.9], [1.483, 1.216, 13.117], [4.401, 2.258, 10.542], [3.21, 1.097, 10.091], [4.439, 0.126, 7.743], [0.628, 4.011, 12.352], [9.932, 1.533, 7.399], [9.001, 2.516, 10.832], [7.871, 1.087, 13.383], [3.923, 3.69, 11.085], [4.771, 2.489, 8.921], [0.881, 9.398, 11.51], [5.815, 6.716, 9.722], [3.667, 1.329, 8.545], [3.11, 6.048, 9.748], [2.744, 3.464, 5.471], [8.448, 7.494, 6.697], [7.87, 4.123, 14.875], [0.753, 0.547, 11.823], [3.612, 7.319, 6.428], [1.824, 4.974, 11.828], [7.721, 10.218, 5.959], [0.664, 5.128, 5.779], [2.115, 6.365, 8.476], [6.062, 6.389, 8.166], [8.217, 2.139, 12.184], [2.249, 4.91, 6.02], [8.604, 1.15, 8.253], [9.87, 1.815, 5.795], [1.241, 2.803, 13.266], [0.288, 8.982, 10.042], [8.975, 7.129, 10.558], [9.361, 3.34, 5.458], [0.924, 1.578, 5.33], [7.606, 2.42, 8.068], [9.434, 7.773, 7.975], [8.337, 8.736, 5.657], [10.029, 7.607, 9.489], [4.711, 6.505, 7.306], [4.315, 6.083, 11.967], [7.852, 10.403, 7.572], [5.199, 1.336, 11.592], [9.651, 4.77, 6.201], [9.295, 4.494, 7.774], [0.694, 6.496, 9.187], [6.132, 10.405, 5.614], [3.072, 6.178, 5.371], [6.812, 5.993, 12.097], [4.128, 8.732, 5.841], [7.008, 7.414, 7.391], [8.808, 6.131, 5.867], [6.715, 4.896, 8.156], [2.352, 7.602, 7.437], [8.179, 6.437, 16.651], [8.712, 0.802, 5.216], [0.038, 8.711, 12.702], [2.51, 1.845, 7.527], [9.0, 1.22, 9.832], [8.539, 7.249, 14.298], [10.432, 3.21, 11.104], [8.632, 1.754, 22.711], [3.743, 7.016, 18.625], [1.238, 0.243, 18.923], [4.387, 5.18, 19.146], [4.371, 9.513, 16.633], [8.602, 3.505, 20.756], [0.206, 4.114, 16.427], [9.688, 9.16, 16.156], [0.948, 8.74, 22.784], [4.782, 8.647, 19.09], [8.396, 3.105, 17.675], [9.72, 5.311, 19.09], [4.757, 5.243, 21.241], [8.636, 8.747, 22.72], [8.6, 10.494, 20.764], [3.305, 3.869, 16.603], [5.877, 3.496, 20.944], [3.387, 1.747, 22.723], [8.605, 7.005, 20.755], [6.874, 5.256, 18.951], [0.632, 6.999, 20.955], [7.638, 2.28, 15.858], [1.745, 10.283, 17.075], [1.695, 4.48, 18.523], [3.388, 8.738, 22.711], [7.346, 6.996, 22.337], [6.554, 1.623, 14.185], [10.012, 5.251, 21.242], [3.822, 6.469, 16.684], [4.351, 9.418, 13.974], [7.341, 3.5, 22.337], [3.353, 6.976, 20.763], [8.175, 6.643, 18.663], [1.886, 5.435, 16.746], [10.012, 8.746, 21.254], [3.347, 10.5, 20.766], [3.348, 3.487, 20.757], [3.386, 5.234, 22.717], [10.013, 1.748, 21.249], [0.946, 1.749, 22.779], [0.943, 5.248, 22.775], [7.344, 10.498, 22.345], [6.099, 9.644, 17.64], [6.048, 6.499, 14.891], [0.625, 3.498, 20.958], [2.097, 10.494, 22.354], [6.197, 8.744, 22.768], [0.626, 10.496, 20.971], [10.34, 3.571, 18.297], [6.711, 3.351, 18.732], [6.191, 5.247, 22.766], [2.323, 1.83, 18.713], [8.633, 5.255, 22.708], [3.428, 3.354, 18.647], [0.885, 8.415, 16.782], [8.954, 1.294, 14.664], [10.263, 1.62, 19.077], [2.096, 6.99, 22.348], [4.208, 9.913, 12.068], [1.819, 7.067, 18.097], [4.756, 1.748, 21.247], [4.068, 1.617, 15.674], [6.194, 1.753, 22.77], [0.06, 9.039, 18.839], [7.543, 8.529, 18.512], [4.764, 8.742, 21.244], [2.996, 10.439, 15.277], [5.872, 10.497, 20.96], [0.573, 6.577, 15.789], [2.096, 3.494, 22.346], [5.878, 6.992, 20.946], [5.068, 2.156, 19.103], [9.549, 5.438, 14.983], [10.072, 4.89, 13.164], [3.091, 0.945, 13.188], [4.81, 3.79, 14.337], [2.376, 8.468, 15.384], [8.469, 5.562, 11.255], [8.695, 8.063, 12.213], [4.815, 2.0, 13.463], [6.62, 8.588, 15.976], [2.492, 9.117, 11.565], [6.375, 4.914, 13.77], [4.484, 7.917, 15.374], [8.963, 9.715, 17.912], [1.054, 0.375, 14.455], [7.104, 0.788, 17.223], [9.736, 9.702, 14.262]]}, "structure_after_r2SCAN": {"cell_angstrom": [10.5, 10.5, 28.0], "elements": "Si Si Si O Si O Si O O O O Si Si Si Si O O Si O Si Si O O Si O Si O O Si O O Si O Si O Si Si O Si Si Si O O O O O O O O Si O O O O Si O O O O O O O O O O O O O O O O O O Hf Hf O O O O O O O O O Hf O O O O O O O O Hf O O O Hf O Hf O O Hf O Hf Hf Hf O O O Hf O O Hf Hf O O Hf O O Hf Hf O O O Hf Hf O O Hf Hf O Hf O O O O Hf Hf O O Hf O O Sc O O O O Li Li Li O O Sc Sc Li O O Sc", "tags": "1011110001110111010111011010011010000100011100000101010010010000010101112111121121112221222121112212112211222222221122221121211112112121121212211111111111111111", "positions_angstrom": [[3.282, 5.266, 11.112], [4.583, 10.281, 6.14], [5.674, 6.975, 11.292], [7.996, 10.249, 13.053], [7.399, 7.552, 15.332], [8.188, 3.838, 10.133], [7.96, 3.932, 8.526], [3.571, 0.845, 5.383], [2.392, 4.998, 7.645], [5.804, 3.612, 16.659], [5.412, 8.548, 11.543], [4.47, 3.408, 15.661], [2.43, 1.911, 5.9], [1.412, 1.342, 13.01], [4.415, 2.316, 10.529], [3.244, 1.102, 10.112], [4.439, 0.126, 7.743], [0.609, 4.146, 12.28], [9.932, 1.533, 7.399], [9.064, 2.588, 10.79], [7.859, 1.297, 13.376], [3.917, 3.744, 11.052], [4.771, 2.489, 8.921], [0.845, 9.498, 11.434], [5.818, 6.772, 9.7], [3.667, 1.329, 8.545], [3.132, 6.089, 9.738], [2.744, 3.464, 5.471], [8.448, 7.494, 6.697], [7.869, 4.422, 14.798], [0.701, 0.656, 11.716], [3.612, 7.319, 6.428], [1.873, 5.073, 11.861], [7.721, 10.218, 5.959], [0.664, 5.128, 5.779], [2.115, 6.365, 8.476], [6.062, 6.389, 8.166], [8.328, 2.289, 12.179], [2.249, 4.91, 6.02], [8.604, 1.15, 8.253], [9.87, 1.815, 5.795], [1.122, 2.917, 13.216], [0.286, 9.034, 9.969], [9.005, 7.153, 10.55], [9.361, 3.34, 5.458], [0.924, 1.578, 5.33], [7.606, 2.42, 8.068], [9.434, 7.773, 7.975], [8.337, 8.736, 5.657], [10.046, 7.63, 9.473], [4.711, 6.505, 7.306], [4.383, 6.13, 11.947], [7.852, 10.403, 7.572], [5.247, 1.433, 11.578], [9.651, 4.77, 6.201], [9.295, 4.494, 7.774], [0.704, 6.505, 9.199], [6.132, 10.405, 5.614], [3.072, 6.178, 5.371], [6.879, 6.202, 12.07], [4.128, 8.732, 5.841], [7.008, 7.414, 7.391], [8.808, 6.131, 5.867], [6.715, 4.896, 8.156], [2.352, 7.602, 7.437], [8.168, 6.727, 16.534], [8.712, 0.802, 5.216], [-0.016, 8.829, 12.618], [2.51, 1.845, 7.527], [9.025, 1.265, 9.829], [8.548, 7.567, 14.198], [10.484, 3.349, 10.99], [8.65, 2.144, 22.59], [3.772, 7.351, 18.5], [1.221, 0.597, 18.798], [4.413, 5.505, 19.013], [4.346, 9.772, 16.516], [8.62, 3.895, 20.636], [0.15, 4.444, 16.304], [9.65, 9.389, 16.104], [0.966, 9.13, 22.664], [4.785, 9.001, 18.97], [8.325, 3.477, 17.602], [9.756, 5.716, 18.968], [4.775, 5.633, 21.12], [8.654, 9.137, 22.6], [8.617, 10.884, 20.644], [3.25, 4.136, 16.47], [5.894, 3.886, 20.824], [3.404, 2.137, 22.602], [8.623, 7.395, 20.634], [6.89, 5.719, 18.87], [0.65, 7.389, 20.835], [7.648, 2.573, 15.787], [1.728, 10.592, 16.962], [1.674, 4.759, 18.378], [3.406, 9.128, 22.59], [7.364, 7.386, 22.216], [6.555, 1.94, 14.12], [10.03, 5.641, 21.121], [3.842, 6.728, 16.589], [4.33, 9.652, 13.872], [7.359, 3.89, 22.216], [3.371, 7.366, 20.642], [8.227, 7.049, 18.534], [1.893, 5.762, 16.624], [10.03, 9.136, 21.133], [3.365, 10.89, 20.645], [3.366, 3.877, 20.636], [3.404, 5.624, 22.596], [10.031, 2.138, 21.128], [0.964, 2.139, 22.658], [0.961, 5.639, 22.654], [7.362, 10.888, 22.224], [6.08, 9.964, 17.506], [6.055, 6.766, 14.77], [0.642, 3.888, 20.838], [2.115, 10.884, 22.234], [6.215, 9.134, 22.648], [0.644, 10.886, 20.85], [10.276, 3.957, 18.174], [6.641, 3.824, 18.602], [6.209, 5.637, 22.646], [2.422, 2.091, 18.727], [8.651, 5.645, 22.587], [3.412, 3.679, 18.531], [0.869, 8.715, 16.716], [8.926, 1.496, 14.662], [10.286, 2.006, 18.929], [2.114, 7.38, 22.227], [4.17, 10.055, 11.955], [1.845, 7.364, 17.999], [4.774, 2.138, 21.126], [4.038, 1.871, 15.551], [6.212, 2.143, 22.649], [0.045, 9.358, 18.772], [7.534, 8.897, 18.399], [4.782, 9.132, 21.124], [2.964, 10.673, 15.163], [5.89, 10.887, 20.84], [0.548, 6.878, 15.704], [2.114, 3.884, 22.225], [5.896, 7.383, 20.825], [5.085, 2.534, 19.002], [9.546, 5.702, 14.872], [10.035, 5.072, 13.025], [3.029, 1.129, 13.062], [4.744, 4.037, 14.214], [2.368, 8.702, 15.317], [8.553, 5.587, 11.284], [8.715, 8.012, 12.193], [4.774, 2.159, 13.416], [6.6, 8.857, 15.873], [2.452, 9.223, 11.527], [6.339, 5.127, 13.696], [4.49, 8.176, 15.26], [8.924, 10.112, 17.798], [0.995, 0.492, 14.341], [7.115, 1.083, 17.108], [9.652, 9.808, 14.165]]}, "run_times": ["melt and quench of 2 cells with the learned potential PET-MAD, 64 runs (160 atoms): 2,253 to 5,041 s each on 4 vCPUs (AMD EPYC, Intel Xeon).", "r²SCAN relaxation, 128 runs (160 atoms): 98 to 742 s each on 16 vCPUs (AMD EPYC, Intel Xeon).", "HSE06 single point, 4 runs (160 atoms): 437 to 565 s each on 16 vCPUs (AMD EPYC)."]}